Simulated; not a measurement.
{"material": "monolayer SnS on Pd(100)", "family": "contacts to monolayer semiconductors", "design": {"channel": "SnS", "contact": "Pd", "face": "(100)"}, "system": "monolayer SnS on Pd(100)", "channel": "SnS", "contact": "Pd", "contact_structure": "fcc", "contact_face": "(100)", "method": "One unstrained sheet on a slab of the contact, relaxed in r²SCAN+rVV10 by our DFT code, with 0.1 eV of Gaussian smearing, from a structure that the learned potential PET-MAD had chosen and relaxed. The free sheet's HSE06 band edges, with spin–orbit shifts from r²SCAN in VASP, are placed by the electrostatic potential at the sheet's innermost atoms. The values are the cells' weighted mean.", "check_against_measurements": {"summary": "Against published spectra of 18 monolayers on clean conductors (such as those of Bruix et al.), hole barriers were 0.20 eV off (root mean square, and 0.64 at worst), and the change from one channel to another 0.13 eV off, while three monolayer transistors' electron barriers (Xing et al. and Liu et al.) were 0.16 to 0.63 eV under the calculated ones. The change from one contact to another is much less sure: in those spectra it was 0.23 eV off, no better than predicting no change (0.20), and in devices, mostly of thicker flakes that were calculated as one sheet, it was 0.34 eV off against 0.42, a gain that rests on one laboratory's series, with only 5 of 14 large calculated changes measured at half their size or more. One more measured contact gave no result, as its relaxation didn't settle. A later comparison, with one spectrum each of MoSSe, WSSe, PtTe₂, phosphorene, arsenene and PbI₂ (such as that of Sakano et al.), was worse: their hole barriers were 0.38 eV off (0.73 for phosphorene), and a change of channel 0.41 eV, against 0.73 for predicting none. Beyond those, only the dichalcogenides of Mo and W, PtSe₂, InSe and GaSe were compared. The other properties, the metallic compounds and most of the other contacts weren't.", "properties": {"electron barrier": {"bar": "missed, with an error of 0.23 eV in a change of contact in spectra, against 0.20 for predicting no change, though it met the bar in devices and, over all the spectra, for a change of channel", "least_change_taken_as_resolved": "0.45 eV"}, "hole barrier": {"bar": "missed, with an error of 0.23 eV in a change of contact in spectra, against 0.20 for predicting no change, though it met the bar in devices and, over all the spectra, for a change of channel", "least_change_taken_as_resolved": "0.45 eV"}}, "failed": {"a barrier's change between two contacts, against spectra": "an error in a change of 0.23 eV, against a bar of 0.40 and 0.20 for predicting no change, though it beat that against devices"}}, "limits": "This is an ideal, clean and static contact to an undoped sheet, unlike a metal that is evaporated straight onto one. The free sheet's edges are moved rigidly, which leaves out the contact's screening of the gap and the mixing of their states. Barriers read from transistors can be far lower. Only pure Fe, Co and Ni have spin, and no charge density wave is looked for, though a contact's free top layer can relax into one. The sheet can shift one thin slab's work function by up to about 0.3 eV.", "caution": "Some of these results are doubtful; see the notes after them.", "definitions": "The electron barrier is the sheet's conduction edge less the Fermi level, and the hole barrier the Fermi level less its valence edge. The spacing is between the two facing planes of atoms. The work of separation parts the two without letting either relax.", "free_sheet": {"structure": "puckered", "lattice_A": [3.959, 4.351], "ionisation_energy_eV": 5.134, "electron_affinity_eV": 2.996}, "values": {"electron_barrier_eV": 0.853, "hole_barrier_eV": 1.285, "work_function_of_slab_underside_eV": 5.17, "vacuum_level_change_on_adding_sheet_eV": -1.141, "rigid_work_of_separation_J_per_m2": 2.611, "spacing_between_outer_planes_A": 2.004}, "cells": [{"contact_thickness": "5 planes", "contact_strains": [0.0396, -0.0415], "area_A2": 120.58, "weight": 0.5, "values": {"electron_barrier_eV": 0.873, "hole_barrier_eV": 1.264, "work_function_of_slab_underside_eV": 5.17, "vacuum_level_change_on_adding_sheet_eV": -1.127, "rigid_work_of_separation_J_per_m2": 2.671, "spacing_between_outer_planes_A": 1.991}, "largest_force_eV_per_A": 0.022, "structure_from_learned_potential": {"cell_A": [[3.959, 8.701, 0.0], [-11.878, 4.351, 0.0], [0.0, 0.0, 27.361]], "symbols": ["Sn", "Sn", "S", "S", "Sn", "Sn", "S", "S", "Sn", "Sn", "S", "S", "Sn", "Sn", "S", "S", "Sn", "Sn", "S", "S", "Sn", "Sn", "S", "S", "Sn", "Sn", "S", "S", "Pd", "Pd", "Pd", "Pd", "Pd", "Pd", "Pd", "Pd", "Pd", "Pd", "Pd", "Pd", "Pd", "Pd", "Pd", "Pd", "Pd", "Pd", "Pd", "Pd", "Pd", "Pd", "Pd", "Pd", "Pd", "Pd", "Pd", "Pd", "Pd", "Pd", "Pd", "Pd", "Pd", "Pd", "Pd", "Pd", "Pd", "Pd", "Pd", "Pd", "Pd", "Pd", "Pd", "Pd", "Pd", "Pd", "Pd", "Pd", "Pd", "Pd", "Pd", "Pd", "Pd", "Pd", "Pd", "Pd", "Pd", "Pd", "Pd", "Pd", "Pd", "Pd", "Pd", "Pd", "Pd", "Pd", "Pd", "Pd", "Pd", "Pd", "Pd", "Pd", "Pd", "Pd", "Pd", "Pd", "Pd", "Pd", "Pd", "Pd"], "positions_A": [[-5.185, 11.991, 17.147], [-2.926, 13.468, 20.361], [-4.897, 11.81, 19.864], [-3.152, 13.831, 17.84], [-4.858, 15.773, 17.186], [-2.758, 17.942, 19.908], [-4.789, 16.198, 19.788], [-2.905, 18.543, 17.386], [-0.77, 11.954, 16.903], [1.139, 13.729, 20.011], [-0.826, 12.014, 19.551], [1.515, 13.889, 17.432], [-1.406, 15.387, 16.759], [1.06, 18.024, 18.874], [-0.821, 16.201, 19.131], [0.924, 17.998, 16.169], [3.05, 7.148, 16.897], [4.948, 9.192, 20.243], [2.97, 7.583, 19.486], [5.064, 9.647, 17.72], [3.127, 11.79, 17.291], [5.181, 13.594, 20.275], [3.137, 11.884, 19.877], [5.243, 13.807, 17.712], [3.608, 15.575, 16.84], [4.999, 18.094, 19.857], [3.091, 16.367, 19.203], [5.088, 18.75, 17.326], [0.044, -0.002, 14.964], [-0.479, 2.669, 14.828], [-3.162, 2.461, 14.86], [-5.923, 2.196, 14.887], [1.706, 5.768, 14.942], [-1.002, 5.358, 14.834], [-3.691, 5.16, 15.318], [-6.428, 4.893, 14.932], [-9.145, 4.691, 14.888], [1.263, 8.498, 15.419], [-1.451, 8.14, 14.883], [-4.242, 7.879, 14.814], [-7.043, 7.609, 15.001], [-9.735, 7.394, 14.836], [-4.696, 10.635, 14.952], [-7.396, 10.296, 14.946], [-6.31, 11.828, 12.908], [-10.764, 5.846, 12.908], [-1.608, 1.224, 12.908], [-0.371, 9.653, 12.908], [-8.537, 8.837, 12.908], [0.619, 4.215, 12.908], [-2.103, 3.943, 12.908], [-4.825, 3.671, 12.908], [-7.548, 3.399, 12.908], [2.846, 7.206, 12.908], [0.124, 6.934, 12.908], [-2.598, 6.662, 12.908], [-5.32, 6.39, 12.908], [-8.042, 6.118, 12.908], [-3.093, 9.381, 12.908], [-5.815, 9.109, 12.908], [-4.702, 10.605, 10.928], [-9.156, 4.622, 10.928], [0.0, 0.0, 10.928], [1.237, 8.429, 10.928], [-6.929, 7.614, 10.928], [-9.651, 7.342, 10.928], [-0.495, 2.719, 10.928], [-3.217, 2.447, 10.928], [-5.939, 2.175, 10.928], [-7.424, 10.333, 10.928], [1.732, 5.71, 10.928], [-0.99, 5.438, 10.928], [-3.712, 5.166, 10.928], [-6.434, 4.894, 10.928], [-1.485, 8.157, 10.928], [-4.207, 7.886, 10.928], [-3.093, 9.381, 8.953], [-7.548, 3.399, 8.953], [-6.31, 11.828, 8.953], [2.846, 7.206, 8.953], [-5.32, 6.39, 8.953], [-8.042, 6.118, 8.953], [-10.764, 5.846, 8.953], [-1.608, 1.224, 8.953], [-0.371, 9.653, 8.953], [-5.815, 9.109, 8.953], [-8.537, 8.837, 8.953], [0.619, 4.215, 8.953], [-2.103, 3.943, 8.953], [-4.825, 3.671, 8.953], [0.124, 6.934, 8.953], [-2.598, 6.662, 8.953], [-1.485, 8.157, 7.0], [-5.939, 2.175, 7.0], [-4.702, 10.605, 7.0], [-7.424, 10.333, 7.0], [-3.712, 5.166, 7.0], [-6.434, 4.894, 7.0], [-9.156, 4.622, 7.0], [0.0, 0.0, 7.0], [1.237, 8.429, 7.0], [-4.207, 7.886, 7.0], [-6.929, 7.614, 7.0], [-9.651, 7.342, 7.0], [-0.495, 2.719, 7.0], [-3.217, 2.447, 7.0], [1.732, 5.71, 7.0], [-0.99, 5.438, 7.0]]}, "structure_after_dft": {"cell_A": [[3.959, 8.701, 0.0], [-11.878, 4.351, 0.0], [0.0, 0.0, 27.361]], "symbols": ["Sn", "Sn", "S", "S", "Sn", "Sn", "S", "S", "Sn", "Sn", "S", "S", "Sn", "Sn", "S", "S", "Sn", "Sn", "S", "S", "Sn", "Sn", "S", "S", "Sn", "Sn", "S", "S", "Pd", "Pd", "Pd", "Pd", "Pd", "Pd", "Pd", "Pd", "Pd", "Pd", "Pd", "Pd", "Pd", "Pd", "Pd", "Pd", "Pd", "Pd", "Pd", "Pd", "Pd", "Pd", "Pd", "Pd", "Pd", "Pd", "Pd", "Pd", "Pd", "Pd", "Pd", "Pd", "Pd", "Pd", "Pd", "Pd", "Pd", "Pd", "Pd", "Pd", "Pd", "Pd", "Pd", "Pd", "Pd", "Pd", "Pd", "Pd", "Pd", "Pd", "Pd", "Pd", "Pd", "Pd", "Pd", "Pd", "Pd", "Pd", "Pd", "Pd", "Pd", "Pd", "Pd", "Pd", "Pd", "Pd", "Pd", "Pd", "Pd", "Pd", "Pd", "Pd", "Pd", "Pd", "Pd", "Pd", "Pd", "Pd", "Pd", "Pd"], "positions_A": [[-5.94, 12.001, 16.769], [-3.325, 13.291, 20.047], [-5.289, 11.664, 19.34], [-3.473, 13.978, 17.612], [-5.106, 16.004, 17.341], [-2.898, 17.605, 20.114], [-5.027, 15.989, 20.053], [-3.312, 17.913, 17.644], [-0.758, 12.046, 16.728], [0.821, 13.582, 20.011], [-1.128, 11.91, 19.222], [1.366, 13.746, 17.486], [-1.525, 15.416, 16.71], [0.884, 17.93, 18.9], [-0.901, 15.973, 19.119], [0.874, 18.036, 16.202], [2.939, 6.947, 16.818], [4.697, 8.957, 20.294], [2.745, 7.439, 19.374], [4.837, 9.875, 17.943], [3.05, 11.725, 17.323], [4.855, 13.297, 20.561], [2.808, 11.708, 19.961], [4.916, 13.589, 18.045], [3.594, 15.478, 16.782], [4.832, 17.956, 19.77], [2.904, 16.289, 19.092], [5.017, 18.712, 17.249], [0.035, 0.008, 14.989], [-0.457, 2.678, 14.846], [-3.125, 2.435, 14.849], [-5.917, 2.161, 14.85], [1.686, 5.701, 14.892], [-1.001, 5.335, 14.797], [-3.684, 5.227, 15.206], [-6.444, 4.867, 14.991], [-9.124, 4.713, 14.817], [1.242, 8.428, 15.386], [-1.496, 8.12, 14.89], [-4.26, 7.908, 14.824], [-7.038, 7.641, 14.873], [-9.706, 7.361, 14.866], [-4.686, 10.649, 14.956], [-7.4, 10.327, 14.903], [-6.31, 11.828, 12.893], [-10.764, 5.846, 12.893], [-1.608, 1.224, 12.893], [-0.371, 9.653, 12.893], [-8.537, 8.837, 12.893], [0.619, 4.215, 12.893], [-2.103, 3.943, 12.893], [-4.825, 3.671, 12.893], [-7.548, 3.399, 12.893], [2.846, 7.206, 12.893], [0.124, 6.934, 12.893], [-2.598, 6.662, 12.893], [-5.32, 6.39, 12.893], [-8.042, 6.118, 12.893], [-3.093, 9.381, 12.893], [-5.815, 9.109, 12.893], [-4.702, 10.605, 10.928], [-9.156, 4.622, 10.928], [0.0, 0.0, 10.928], [1.237, 8.429, 10.928], [-6.929, 7.614, 10.928], [-9.651, 7.342, 10.928], [-0.495, 2.719, 10.928], [-3.217, 2.447, 10.928], [-5.939, 2.175, 10.928], [-7.424, 10.333, 10.928], [1.732, 5.71, 10.928], [-0.99, 5.438, 10.928], [-3.712, 5.166, 10.928], [-6.434, 4.894, 10.928], [-1.485, 8.157, 10.928], [-4.207, 7.886, 10.928], [-3.093, 9.381, 8.983], [-7.548, 3.399, 8.983], [-6.31, 11.828, 8.983], [2.846, 7.206, 8.983], [-5.32, 6.39, 8.983], [-8.042, 6.118, 8.983], [-10.764, 5.846, 8.983], [-1.608, 1.224, 8.983], [-0.371, 9.653, 8.983], [-5.815, 9.109, 8.983], [-8.537, 8.837, 8.983], [0.619, 4.215, 8.983], [-2.103, 3.943, 8.983], [-4.825, 3.671, 8.983], [0.124, 6.934, 8.983], [-2.598, 6.662, 8.983], [-1.485, 8.157, 7.046], [-5.939, 2.175, 7.046], [-4.702, 10.605, 7.046], [-7.424, 10.333, 7.046], [-3.712, 5.166, 7.046], [-6.434, 4.894, 7.046], [-9.156, 4.622, 7.046], [0.0, 0.0, 7.046], [1.237, 8.429, 7.046], [-4.207, 7.886, 7.046], [-6.929, 7.614, 7.046], [-9.651, 7.342, 7.046], [-0.495, 2.719, 7.046], [-3.217, 2.447, 7.046], [1.732, 5.71, 7.046], [-0.99, 5.438, 7.046]]}}, {"contact_thickness": "6 planes", "contact_strains": [0.0396, -0.0415], "area_A2": 120.58, "weight": 0.5, "values": {"electron_barrier_eV": 0.832, "hole_barrier_eV": 1.306, "work_function_of_slab_underside_eV": 5.171, "vacuum_level_change_on_adding_sheet_eV": -1.155, "rigid_work_of_separation_J_per_m2": 2.551, "spacing_between_outer_planes_A": 2.017}, "largest_force_eV_per_A": 0.031, "structure_from_learned_potential": {"cell_A": [[3.959, 8.701, 0.0], [-11.878, 4.351, 0.0], [0.0, 0.0, 29.339]], "symbols": ["Sn", "Sn", "S", "S", "Sn", "Sn", "S", "S", "Sn", "Sn", "S", "S", "Sn", "Sn", "S", "S", "Sn", "Sn", "S", "S", "Sn", "Sn", "S", "S", "Sn", "Sn", "S", "S", "Pd", "Pd", "Pd", "Pd", "Pd", "Pd", "Pd", "Pd", "Pd", "Pd", "Pd", "Pd", "Pd", "Pd", "Pd", "Pd", "Pd", "Pd", "Pd", "Pd", "Pd", "Pd", "Pd", "Pd", "Pd", "Pd", "Pd", "Pd", "Pd", "Pd", "Pd", "Pd", "Pd", "Pd", "Pd", "Pd", "Pd", "Pd", "Pd", "Pd", "Pd", "Pd", "Pd", "Pd", "Pd", "Pd", "Pd", "Pd", "Pd", "Pd", "Pd", "Pd", "Pd", "Pd", "Pd", "Pd", "Pd", "Pd", "Pd", "Pd", "Pd", "Pd", "Pd", "Pd", "Pd", "Pd", "Pd", "Pd", "Pd", "Pd", "Pd", "Pd", "Pd", "Pd", "Pd", "Pd", "Pd", "Pd", "Pd", "Pd", "Pd", "Pd", "Pd", "Pd", "Pd", "Pd", "Pd", "Pd", "Pd", "Pd", "Pd", "Pd", "Pd", "Pd", "Pd", "Pd"], "positions_A": [[-5.188, 11.992, 19.124], [-2.929, 13.468, 22.339], [-4.898, 11.809, 21.843], [-3.151, 13.83, 19.818], [-4.859, 15.77, 19.163], [-2.76, 17.943, 21.885], [-4.79, 16.196, 21.766], [-2.905, 18.547, 19.363], [-0.766, 11.953, 18.881], [1.138, 13.727, 21.989], [-0.827, 12.011, 21.529], [1.512, 13.888, 19.41], [-1.406, 15.386, 18.736], [1.06, 18.026, 20.848], [-0.823, 16.204, 21.107], [0.924, 18.0, 18.144], [3.049, 7.148, 18.873], [4.947, 9.19, 22.221], [2.968, 7.58, 21.464], [5.06, 9.647, 19.698], [3.125, 11.788, 19.27], [5.181, 13.594, 22.25], [3.135, 11.882, 21.853], [5.24, 13.809, 19.687], [3.604, 15.577, 18.816], [4.998, 18.093, 21.838], [3.09, 16.369, 21.179], [5.089, 18.747, 19.307], [0.043, -0.001, 16.94], [-0.479, 2.671, 16.805], [-3.162, 2.462, 16.836], [-5.922, 2.198, 16.865], [1.706, 5.768, 16.918], [-1.003, 5.359, 16.81], [-3.693, 5.16, 17.291], [-6.43, 4.894, 16.906], [-9.146, 4.69, 16.864], [1.261, 8.498, 17.395], [-1.452, 8.141, 16.858], [-4.241, 7.879, 16.792], [-7.042, 7.609, 16.98], [-9.734, 7.394, 16.813], [-4.696, 10.636, 16.929], [-7.396, 10.295, 16.923], [-6.31, 11.828, 14.886], [-10.764, 5.846, 14.886], [-1.608, 1.224, 14.886], [-0.371, 9.653, 14.886], [-8.537, 8.837, 14.886], [0.619, 4.215, 14.886], [-2.103, 3.943, 14.886], [-4.825, 3.671, 14.886], [-7.548, 3.399, 14.886], [2.846, 7.206, 14.886], [0.124, 6.934, 14.886], [-2.598, 6.662, 14.886], [-5.32, 6.39, 14.886], [-8.042, 6.118, 14.886], [-3.093, 9.381, 14.886], [-5.815, 9.109, 14.886], [-4.702, 10.605, 12.904], [-9.156, 4.622, 12.904], [0.0, 0.0, 12.904], [1.237, 8.429, 12.904], [-6.929, 7.614, 12.904], [-9.651, 7.342, 12.904], [-0.495, 2.719, 12.904], [-3.217, 2.447, 12.904], [-5.939, 2.175, 12.904], [-7.424, 10.333, 12.904], [1.732, 5.71, 12.904], [-0.99, 5.438, 12.904], [-3.712, 5.166, 12.904], [-6.434, 4.894, 12.904], [-1.485, 8.157, 12.904], [-4.207, 7.886, 12.904], [-3.093, 9.381, 10.926], [-7.548, 3.399, 10.926], [-6.31, 11.828, 10.926], [2.846, 7.206, 10.926], [-5.32, 6.39, 10.926], [-8.042, 6.118, 10.926], [-10.764, 5.846, 10.926], [-1.608, 1.224, 10.926], [-0.371, 9.653, 10.926], [-5.815, 9.109, 10.926], [-8.537, 8.837, 10.926], [0.619, 4.215, 10.926], [-2.103, 3.943, 10.926], [-4.825, 3.671, 10.926], [0.124, 6.934, 10.926], [-2.598, 6.662, 10.926], [-1.485, 8.157, 8.954], [-5.939, 2.175, 8.954], [-4.702, 10.605, 8.954], [-7.424, 10.333, 8.954], [-3.712, 5.166, 8.954], [-6.434, 4.894, 8.954], [-9.156, 4.622, 8.954], [0.0, 0.0, 8.954], [1.237, 8.429, 8.954], [-4.207, 7.886, 8.954], [-6.929, 7.614, 8.954], [-9.651, 7.342, 8.954], [-0.495, 2.719, 8.954], [-3.217, 2.447, 8.954], [1.732, 5.71, 8.954], [-0.99, 5.438, 8.954], [0.124, 6.934, 7.0], [-0.371, 9.653, 7.0], [-3.093, 9.381, 7.0], [-5.815, 9.109, 7.0], [-2.103, 3.943, 7.0], [-4.825, 3.671, 7.0], [-7.548, 3.399, 7.0], [-6.31, 11.828, 7.0], [2.846, 7.206, 7.0], [-2.598, 6.662, 7.0], [-5.32, 6.39, 7.0], [-8.042, 6.118, 7.0], [-10.764, 5.846, 7.0], [-1.608, 1.224, 7.0], [-8.537, 8.837, 7.0], [0.619, 4.215, 7.0]]}, "structure_after_dft": {"cell_A": [[3.959, 8.701, 0.0], [-11.878, 4.351, 0.0], [0.0, 0.0, 29.339]], "symbols": ["Sn", "Sn", "S", "S", "Sn", "Sn", "S", "S", "Sn", "Sn", "S", "S", "Sn", "Sn", "S", "S", "Sn", "Sn", "S", "S", "Sn", "Sn", "S", "S", "Sn", "Sn", "S", "S", "Pd", "Pd", "Pd", "Pd", "Pd", "Pd", "Pd", "Pd", "Pd", "Pd", "Pd", "Pd", "Pd", "Pd", "Pd", "Pd", "Pd", "Pd", "Pd", "Pd", "Pd", "Pd", "Pd", "Pd", "Pd", "Pd", "Pd", "Pd", "Pd", "Pd", "Pd", "Pd", "Pd", "Pd", "Pd", "Pd", "Pd", "Pd", "Pd", "Pd", "Pd", "Pd", "Pd", "Pd", "Pd", "Pd", "Pd", "Pd", "Pd", "Pd", "Pd", "Pd", "Pd", "Pd", "Pd", "Pd", "Pd", "Pd", "Pd", "Pd", "Pd", "Pd", "Pd", "Pd", "Pd", "Pd", "Pd", "Pd", "Pd", "Pd", "Pd", "Pd", "Pd", "Pd", "Pd", "Pd", "Pd", "Pd", "Pd", "Pd", "Pd", "Pd", "Pd", "Pd", "Pd", "Pd", "Pd", "Pd", "Pd", "Pd", "Pd", "Pd", "Pd", "Pd", "Pd", "Pd"], "positions_A": [[-5.463, 12.039, 19.03], [-2.994, 13.494, 22.255], [-4.975, 11.874, 21.688], [-3.254, 13.915, 19.782], [-4.899, 15.884, 19.2], [-2.689, 17.85, 22.073], [-4.768, 16.227, 21.842], [-2.927, 18.56, 19.62], [-0.79, 12.025, 18.74], [1.063, 13.748, 21.946], [-0.884, 12.066, 21.302], [1.556, 13.89, 19.395], [-1.474, 15.395, 18.671], [1.014, 18.028, 20.807], [-0.813, 16.149, 21.047], [0.906, 18.004, 18.132], [3.03, 7.047, 18.802], [4.865, 9.162, 22.324], [2.898, 7.652, 21.394], [5.014, 9.841, 19.88], [3.17, 11.793, 19.251], [5.133, 13.555, 22.377], [3.065, 11.911, 21.856], [5.206, 13.798, 19.855], [3.632, 15.537, 18.765], [4.957, 18.125, 21.766], [3.048, 16.42, 21.094], [5.097, 18.815, 19.218], [0.065, -0.002, 16.951], [-0.468, 2.662, 16.784], [-3.139, 2.452, 16.822], [-5.927, 2.174, 16.827], [1.713, 5.735, 16.863], [-0.979, 5.35, 16.766], [-3.678, 5.214, 17.284], [-6.426, 4.892, 16.875], [-9.134, 4.693, 16.821], [1.28, 8.46, 17.361], [-1.463, 8.123, 16.844], [-4.262, 7.905, 16.768], [-7.066, 7.656, 16.93], [-9.727, 7.365, 16.812], [-4.702, 10.656, 16.942], [-7.399, 10.326, 16.847], [-6.31, 11.828, 14.859], [-10.764, 5.846, 14.859], [-1.608, 1.224, 14.859], [-0.371, 9.653, 14.859], [-8.537, 8.837, 14.859], [0.619, 4.215, 14.859], [-2.103, 3.943, 14.859], [-4.825, 3.671, 14.859], [-7.548, 3.399, 14.859], [2.846, 7.206, 14.859], [0.124, 6.934, 14.859], [-2.598, 6.662, 14.859], [-5.32, 6.39, 14.859], [-8.042, 6.118, 14.859], [-3.093, 9.381, 14.859], [-5.815, 9.109, 14.859], [-4.702, 10.605, 12.891], [-9.156, 4.622, 12.891], [0.0, 0.0, 12.891], [1.237, 8.429, 12.891], [-6.929, 7.614, 12.891], [-9.651, 7.342, 12.891], [-0.495, 2.719, 12.891], [-3.217, 2.447, 12.891], [-5.939, 2.175, 12.891], [-7.424, 10.333, 12.891], [1.732, 5.71, 12.891], [-0.99, 5.438, 12.891], [-3.712, 5.166, 12.891], [-6.434, 4.894, 12.891], [-1.485, 8.157, 12.891], [-4.207, 7.886, 12.891], [-3.093, 9.381, 10.934], [-7.548, 3.399, 10.934], [-6.31, 11.828, 10.934], [2.846, 7.206, 10.934], [-5.32, 6.39, 10.934], [-8.042, 6.118, 10.934], [-10.764, 5.846, 10.934], [-1.608, 1.224, 10.934], [-0.371, 9.653, 10.934], [-5.815, 9.109, 10.934], [-8.537, 8.837, 10.934], [0.619, 4.215, 10.934], [-2.103, 3.943, 10.934], [-4.825, 3.671, 10.934], [0.124, 6.934, 10.934], [-2.598, 6.662, 10.934], [-1.485, 8.157, 8.987], [-5.939, 2.175, 8.987], [-4.702, 10.605, 8.987], [-7.424, 10.333, 8.987], [-3.712, 5.166, 8.987], [-6.434, 4.894, 8.987], [-9.156, 4.622, 8.987], [0.0, 0.0, 8.987], [1.237, 8.429, 8.987], [-4.207, 7.886, 8.987], [-6.929, 7.614, 8.987], [-9.651, 7.342, 8.987], [-0.495, 2.719, 8.987], [-3.217, 2.447, 8.987], [1.732, 5.71, 8.987], [-0.99, 5.438, 8.987], [0.124, 6.934, 7.046], [-0.371, 9.653, 7.046], [-3.093, 9.381, 7.046], [-5.815, 9.109, 7.046], [-2.103, 3.943, 7.046], [-4.825, 3.671, 7.046], [-7.548, 3.399, 7.046], [-6.31, 11.828, 7.046], [2.846, 7.206, 7.046], [-2.598, 6.662, 7.046], [-5.32, 6.39, 7.046], [-8.042, 6.118, 7.046], [-10.764, 5.846, 7.046], [-1.608, 1.224, 7.046], [-8.537, 8.837, 7.046], [0.619, 4.215, 7.046]]}}], "notes_on_the_results": {"notes": ["in the first cell, the contact's top atoms have rearranged, by up to 0.45 Å over the learned potential's relaxation and DFT's, while the slab's underside was held flat, so the barriers and the step in the vacuum level include any change that this makes in the contact", "in the first cell, the atoms of the sheet's lowest plane lie from 1.78 to 2.41 Å over the contact's top plane, and the barriers are means over places that differ by up to 0.85 eV", "in the second cell, the contact's top atoms have rearranged, by up to 0.46 Å over the learned potential's relaxation and DFT's, while the slab's underside was held flat, so the barriers and the step in the vacuum level include any change that this makes in the contact", "in the second cell, the atoms of the sheet's lowest plane lie from 1.77 to 2.34 Å over the contact's top plane, and the barriers are means over places that differ by up to 0.76 eV", "a bond in the sheet has changed by over 10%, so the barriers only say where the free sheet's edges would lie"]}, "run_times": ["starting structure from the learned potential PET-MAD, 2 runs (108 to 124 atoms): 72 to 86 s each on 16 vCPUs (Intel Xeon).", "r²SCAN+rVV10 relaxation in our DFT code, 2 runs (108 to 124 atoms): 1,810 to 2,051 s each on 60 vCPUs (AMD EPYC).", "r²SCAN+rVV10 single point in our DFT code, 2 runs (108 to 124 atoms): 228 to 462 s each on 60 vCPUs (AMD EPYC, Intel Xeon).", "r²SCAN+rVV10 single points on the whole and its two parts in our DFT code, 2 runs (108 to 124 atoms): 139 to 317 s each on 60 vCPUs (AMD EPYC)."]}